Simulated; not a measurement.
{"material": "P6₃/mmc Lu(0001) on P6₃/mmc MnSb(10-11)", "family": "joints between two conductors", "design": {"substrate": "MnSb", "film": "Lu", "fit": 1}, "method": "Our DFT code. r²SCAN+rVV10 with PAW at 480 eV and a dipole correction, on two stoichiometric slabs that meet at one interface, in vacuum. Each slab is about 12 Å thick. The learned potential PET-MAD, with D3, thins the strained film, relaxes each slab's far face, and searches the placings of a few stored endings. It moves a magnetic metal, and some other magnets, only as a whole, and those thin as a usual metal does. For up to three pairs of endings, DFT then relaxes up to 6 Å on each side of the interface, with the rest of the film rigid, and the same atoms of each slab alone. The values are those of the pair with the highest work of separation less the cost of its two cuts, which is the potential's less what the bare slabs gain in DFT. The crystals were relaxed once beforehand in VASP's r²SCAN+rVV10, and PET-MAD ranked their faces.", "check_against_measurements": {"summary": "The works were compared with published values for 30 pairs. The 6 pairs of solid elements, whose values rest on estimated surface energies, were 0.27 J/m² off (root mean square), but the 24 of a metal on a carbide, nitride or boride, mostly measured as liquid drops and then raised by 28% (the median by which the solid metals' calculated surface energies exceed their liquids' measured surface tensions), were 1.3 J/m² too high on average, and their differences hardly beat predicting none (1.15 against 1.26 J/m²). The work functions of 41 faces, nearly all of elements, were 0.31 eV off, and 0.11 eV too low on average. Works between other compounds, and the distance, are unchecked. About a fifth of the library was added after this comparison: most of its magnets, ordered alloys and semimetals, every crystal of over 24 atoms, and those with Pr, Nd or a noble gas.", "properties": {"work of separation": {"bar": "missed, with an error in a change of 1.18 J/m², against a bar of 0.45 and 1.44 for predicting no change", "least_change_taken_as_resolved": "1.45 J/m²"}, "contact potential": {"bar": "missed, with an error in a change of 0.41 eV, against a bar of 0.30 and 0.82 for predicting no change", "least_change_taken_as_resolved": "0.45 eV"}}}, "known_limit": "Where our DFT code holds a lanthanide's 4f shell in the core, it uses pslibrary's PAW files with an added f projector. That projector was set by agreement with VASP, so a repeat in VASP isn't wholly independent.", "no_result": "The electrons did not reach self-consistency.", "run_times": ["structure search with the learned potential PET-MAD and D3 (88 atoms): 132 s on 16 vCPUs (AMD EPYC).", "r²SCAN+rVV10 relaxation of a slab in our DFT code, 4 runs (40 to 88 atoms): 163 to 21,596 s each on 16 vCPUs (Intel Xeon).", "a step, with no result: 13,173 s on 16 vCPUs (Intel Xeon).", "r²SCAN+rVV10 relaxation of a slab in our DFT code, 2 runs (48 atoms): 549 to 815 s each on 16 vCPUs (Intel Xeon).", "r²SCAN+rVV10 single point of a slab in our DFT code (40 atoms): 170 s on 16 vCPUs (AMD EPYC).", "r²SCAN+rVV10 single point of a slab in our DFT code, 2 runs (48 atoms): 282 to 349 s each on 16 vCPUs (Intel Xeon)."]}